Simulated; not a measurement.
{"formula": "NaTl2SbBr6", "space_group": "P2_1/c", "property": "relaxed structure and formation energy", "method": {"name": "r²SCAN+rVV10", "program": "our DFT code"}, "notes": ["A learned potential took the relaxation's first steps, and DFT finished it. No distortion of lower symmetry was looked for, except any that an order of spins or orbitals brings, so the crystal may be unstable against one.", "The values with spin–orbit coupling rest on a further run, with no atom moved. All the others leave it out. In our tests on six compounds, our DFT code and VASP differed by 0.01 eV per atom on average in the coupling's effect on the formation energy.", "The hull is built from a list of measured and predicted phases of these elements, in the same method. Most of those were relaxed by a learned potential and then loosely by DFT, which in a few left the potential's cell as it was.", "Without spin–orbit coupling, which lowers free atoms of Tl, Pb, Bi and Po, the cohesive energy is too high.", "A label such as Br1 counts that element's sites, in the structure's order.", "The formation energy is relative to bcc Na, hcp Tl, rhombohedral Sb and solid Br₂.", "Our list of phases has no other structure of this formula, so none was compared.", "Without spin–orbit coupling, the gap in r²SCAN+rVV10 of a halide of Tl or Pb is typically about 10% too narrow.", "With spin–orbit coupling a gap in r²SCAN+rVV10 is usually too narrow, so it needn't be nearer the real one than the gap without."], "values": {"formation_energy_eV_per_atom": -1.011, "energy_above_hull_meV_per_atom": 14, "cohesive_energy_eV_per_atom": 2.76, "band_gap_eV": 2.88, "gap_is_direct": false, "least_direct_gap_eV": 3.06, "density_g_per_cm3": 5.36, "volume_Å3_per_atom": 32.02, "magnetic_order": "none", "formation_energy_with_spin_orbit_eV_per_atom": -0.97, "band_gap_with_spin_orbit_eV": 2.73, "least_direct_gap_with_spin_orbit_eV": 2.89, "dimensions_of_bonding": 3, "is_polar": false, "nearest_neighbours_Å": {"Sb–Br": 2.8, "Na–Br": 2.88, "Tl–Br": 3.27}, "neighbours": {"Na": "6 Br (2 at 2.88, 2 at 2.92 and 2 at 2.95 Å) [NaBr₆ octahedron, angles 85 to 95°]", "Tl": "8 Br at 3.27 to 3.70 Å [1 more Br at 4.22 Å]", "Sb": "6 Br (2 at 2.80 and 4 at 2.81 Å) [SbBr₆ octahedron]", "Br1": "1 Sb at 2.81 Å, 1 Na at 2.95 Å and 3 Tl (1 at 3.30, 1 at 3.48 and 1 at 3.66 Å)", "Br2": "1 Sb at 2.81 Å, 1 Na at 2.92 Å and 3 Tl (1 at 3.33, 1 at 3.50 and 1 at 3.70 Å)", "Br3": "1 Sb at 2.80 Å, 1 Na at 2.88 Å and 2 Tl at 3.27 and 3.30 Å"}, "lowest_mixture_of_other_formulas": [{"formula": "Tl2SbBr5", "space_group": "Pnma", "share_of_atoms": 0.8, "formation_energy_eV_per_atom": -0.832, "structure_is_by_analogy": true}, {"formula": "NaBr", "space_group": "Fm-3m", "share_of_atoms": 0.2, "formation_energy_eV_per_atom": -1.8, "structure_is_from": "the Materials Project"}], "energy_above_that_mixture_meV_per_atom": 14}, "structure": {"cell": {"a": 7.246, "b": 8.114, "c": 12.984, "beta": 122.99}, "sites": [["Na", "2a", 0, 0, 0], ["Tl", "4e", 0.2083, 0.0964, 0.7511], ["Sb", "2d", 0.5, 0, 0.5], ["Br", "4e", 0.128, 0.1785, 0.4518], ["Br", "4e", 0.2827, 0.6953, 0.451], ["Br", "4e", 0.3632, 0.0207, 0.2527]], "relaxed_in": "r²SCAN+rVV10", "before_relaxation": {"source": "a calculated one from the Alexandria database", "space_group": "P2_1/c", "cell": {"a": 7.639, "b": 8.197, "c": 13.427, "beta": 124.19}, "sites": [["Na", "2a", 0, 0, 0], ["Tl", "4e", 0.2201, 0.0838, 0.7506], ["Sb", "2d", 0.5, 0, 0.5], ["Br", "4e", 0.1451, 0.1854, 0.4489], ["Br", "4e", 0.2679, 0.7052, 0.4472], ["Br", "4e", 0.3652, 0.0264, 0.2562]]}}, "notes_on_the_results": {"notes": ["Through its 6 Br, Na shares faces with 2 Tl, edges with 4 Tl, and corners with 2 Tl and 6 Sb. Through its 8 Br, Tl shares faces with 1 Na and 1 Sb, edges with 2 Na, 4 Tl and 2 Sb, and corners with 1 Na, 6 Tl and 1 Sb. Through its 6 Br, Sb shares faces with 2 Tl, edges with 4 Tl, and corners with 6 Na and 2 Tl.", "No moments survive from a start with parallel spins.", "The band gap is indirect, from a point near k = (0, 0.36, 0) to the zone-boundary point k = (0.5, 0, 0). The least direct gap lies at the zone-boundary point k = (0.5, 0, 0). Here k is in the reciprocal axes of the conventional cell."], "on_the_method": {"known_error": "On compounds with a large volume per atom in our tests, it missed measured formation enthalpies by 0.06 eV per atom and volumes by 1.7% on average. Its competing phases and elements may have used any of our builds. Put on one zero, their energies agreed within 0.13 meV per atom in nine of ten, but about one magnetic run in fifty ended in another state."}}, "run_times": {"relaxation_and_ground_state": ["The learned potential PET-MAD, first guess at the structure, which DFT may not use (20 atoms): 8 s on 4 vCPUs (AMD EPYC).", "Our DFT code, r²SCAN+rVV10 single point (20 atoms, 18 k-points, spin-polarised): 7 s on 16 vCPUs (Intel Xeon).", "Our DFT code, r²SCAN+rVV10 single point (20 atoms, 12 k-points): 12 s on 4 vCPUs (Intel Xeon).", "Our DFT code, r²SCAN+rVV10 relaxation, 2 runs (20 atoms): 11 s (72 k-points, 2 steps) and 13 s (18 k-points, 6 steps) on 16 vCPUs (Intel Xeon).", "Our DFT code, r²SCAN+rVV10 single point with band energies, 2 runs (20 atoms, 24 k-points): 12 s (bands at 53 k-points) and 14 s (bands at 70 k-points) on 16 vCPUs (Intel Xeon).", "Our DFT code, r²SCAN+rVV10+SOC single point with band energies, 2 runs (20 atoms, 12 k-points): 15 s (with a search for the band edges over many further k-points) and 34 s (bands at 15 k-points) on 16 vCPUs (Intel Xeon).", "Together these used 30 vCPU-minutes."]}}